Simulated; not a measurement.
{"formula": "Y2Ni4InGa3", "space_group": "P-4m2", "property": "electric field gradients and quadrupole couplings", "method": {"name": "r²SCAN", "program": "our DFT code", "known_error": "In our tests on 74 crystals, none a known magnet or with a U, 83 quadrupole couplings lay typically 10% from the measured ones, but small ones can be far off, and in four salts with nearly degenerate d orbitals Fe's Mössbauer splittings were mostly 1.6 to 3 times too large."}, "notes": ["The gradients are for atoms at rest. Vzz is the tensor's principal value of largest size. A coupling is the size of eQVzz/h, for the isotope's tabulated quadrupole moment Q (Stone, IAEA, INDC(NDS)-0833, 2021). A site's number counts its element's sites in the structure's order.", "Spin–orbit coupling is left out, which can move the gradients at and beside In. In our tests it moved some heavy elements' by next to nothing, and Bi's in Bi₂Se₃ by over half.", "The gradients are those of the magnetic state, whose order, uneven filling of the orbitals or slight distortion can give a site a gradient or an asymmetry that the structure's symmetry forbids. Where it makes a site's atoms differ, the largest is given. An NQR line leaves out the hyperfine field of that order, which would split it."], "caution": "Some of these results are doubtful; see the notes after them.", "values": {"sites": {"Y": {"Vzz_1e21_V_per_m2": 3.72, "asymmetry": 0.12}, "Ni1": {"Vzz_1e21_V_per_m2": -1.7, "asymmetry": 0.0, "isotope": "61Ni", "quadrupole_coupling_size_MHz": 6.66, "highest_NQR_line_MHz": 3.33}, "Ni2": {"Vzz_1e21_V_per_m2": -1.63, "asymmetry": 0.0, "isotope": "61Ni", "quadrupole_coupling_size_MHz": 6.4, "highest_NQR_line_MHz": 3.2}, "Ni3": {"Vzz_1e21_V_per_m2": 0.21, "asymmetry": 0.43, "isotope": "61Ni", "quadrupole_coupling_size_MHz": 0.812, "highest_NQR_line_MHz": 0.418}, "In": {"Vzz_1e21_V_per_m2": -7.59, "asymmetry": 0.0, "isotope": "115In", "quadrupole_coupling_size_MHz": 142, "highest_NQR_line_MHz": 23.6}, "Ga1": {"Vzz_1e21_V_per_m2": -3.31, "asymmetry": 0.0, "Vzz_axis": "along c", "isotope": "69Ga", "quadrupole_coupling_size_MHz": 13.7, "highest_NQR_line_MHz": 6.85}, "Ga2": {"Vzz_1e21_V_per_m2": -1.56, "asymmetry": 0.09, "Vzz_axis": "along c (towards a neighbouring Ni)", "isotope": "69Ga", "quadrupole_coupling_size_MHz": 6.47, "highest_NQR_line_MHz": 3.24}}}, "structure": {"cell": {"a": 4.072, "c": 10.111}, "sites": [["Y", "2g", 0, 0.5, 0.2388], ["Ni", "1a", 0, 0, 0], ["Ni", "1b", 0.5, 0.5, 0], ["Ni", "2g", 0, 0.5, 0.6485], ["In", "1c", 0.5, 0.5, 0.5], ["Ga", "1d", 0, 0, 0.5], ["Ga", "2g", 0, 0.5, 0.8788]], "relaxed_in": "r²SCAN", "starting_structure": "a calculated one from the Alexandria database"}, "ground_state": {"method": "r²SCAN", "program": "our DFT code", "energy_above_hull_meV_per_atom": 59, "magnetic_order": "antiferromagnetic", "kind_of_order_is_decided_in_this_method": false}, "notes_on_the_results": {"notes": ["By Löwdin's projections, Ga1's p orbital along the axis of Vzz holds 0.93 electrons, and the two across it 0.77 each on average; Ga2's p orbital along the axis of Vzz holds 0.90 electrons, and the two across it 0.90 each on average. These counts move charge from anions to cations, so they compare only between sites with like neighbours, and to about 0.03 electron. In our tests an imbalance of under 0.2 electron followed the gradient poorly.", "The gradient at Ni1, Ni2 and Ni3 is less sure than the known error says. In our repeats of gradients over 0.3 × 10²¹ V/m² that passed our other checks, our DFT code's and VASP's sizes differed by over a quarter at 17 of 48 sites of Ni and 12 of 44 of Ir, against 4% of all others.", "At Y, Ni1, Ni2, Ni3 and In, a coarser mesh of k-points may change the gradient by up to a quarter, or by 0.04 × 10²¹ V/m² where it is small.", "The remaining notes are on the crystal's structure and ground state.", "The magnetic order is undecided, since the lowest states are too close to rank with confidence. DFT often gives a metal weak moments that the real one lacks, so this one's may not be real."]}, "run_times": {"this_property": ["Our DFT code, r²SCAN single point with electric field gradients, 2 runs (20 atoms, spin-polarised): 2.6 min (288 k-points) and 5.0 min (576 k-points) on 16 vCPUs (Intel Xeon).", "Our DFT code, r²SCAN single point (20 atoms, 288 k-points, spin-polarised): 3.5 min on 16 vCPUs (Intel Xeon).", "Together these used 3.0 vCPU-hours."]}}